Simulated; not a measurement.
{"formula": "SrIn3Al", "space_group": "I4mm", "property": "Bader charges", "method": {"name": "r²SCAN, with Bader's analysis of the density", "program": "our DFT code", "known_error": "In our tests on over 100 crystals, our DFT code's and VASP's mean charges of an element differed by 0.01 e in the median, and by about 0.3 e at most, in perchlorates, where our DFT code's match a calculation with all the electrons."}, "notes": ["Sites are numbered by element in the order of the structure's list, and are given only where an element's atoms differ by 0.05 e or more.", "A Bader charge is not an oxidation state: in a salt it's usually smaller, and in an alloy it also counts how the atoms share the space.", "Our own script averages the atoms' charges, and gives any maximum of the density on a bond between two like atoms of a non-metal or metalloid to those atoms.", "Electrons between the atoms, as in an electride, count as an atom's unless the density has a maximum there."], "structure": {"cell": {"a": 4.814, "c": 11.73}, "sites": [["Sr", "2a", 0, 0, 0], ["In", "2a", 0, 0, 0.3924], ["In", "4b", 0, 0.5, 0.2452], ["Al", "2a", 0, 0, 0.6194]], "relaxed_in": "r²SCAN", "starting_structure": "a calculated one from the Alexandria database"}, "values": {"mean_charges_e": {"Sr": 1.41, "In": -0.62, "Al": 0.44}, "charges_of_unlike_sites_e": {"In1": -0.84, "In2": -0.5}, "mean_basin_volumes_Å3": {"Sr": 22.0, "In": 31.4, "Al": 19.6}}, "ground_state": {"method": "r²SCAN", "program": "our DFT code", "energy_above_hull_meV_per_atom": 24, "magnetic_order": "none"}, "run_times": {"this_property": ["Our DFT code, r²SCAN single point with Bader charges (5 atoms, 600 k-points): 16 s on 4 vCPUs (AMD EPYC)."]}}